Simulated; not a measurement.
{"formula": "Nb2Ga0.5Sn0.5C", "space_group": "P6_3/mmc", "property": "random alloy", "of": {"alloy": "Nb2Ga1-xSnxC", "x": 0.5}, "method": {"name": "r²SCAN on a special quasirandom cell of 64 atoms, at 0 K and without the entropy of mixing", "program": "The DFT code, and icet 4.0 for the arrangement", "known_error": "We have no test on such alloys, and in our tests on eight alloys of two metals, the mixing energy missed the measured or fitted one by 17 meV per atom on average, and by 48 in Cu–Au."}, "notes": ["Neither end member was found to have moments, and the cell was calculated without spin.", "The distances are means over each shared site's 12 nearest atoms.", "r²SCAN puts grey tin, the reference for Sn, about 0.1 eV per atom too far below white tin, the metal (against the real difference in Mehl et al., arXiv:2010.07168). So a metal's formation energy can be about 0.1 eV too high for each Sn atom, as our fit to measured intermetallics also finds, with a wide scatter. That changes its energy above the hull only where elemental Sn is a competing phase."], "values": {"mixing_energy_meV_per_atom": -0.2, "interaction_parameter_eV_per_shared_site": -0.004, "formation_energy_eV_per_atom": -0.545, "density_g_per_cm3": 8.0, "volume_Å3_per_atom": 15.16, "volume_above_vegards_law_percent": -0.1, "mean_nearest_neighbour_distances_Å": {"Nb–Ga": 2.9, "Nb–Sn": 2.92, "Ga–Ga": 3.13, "Ga–Sn": 3.19, "Sn–Sn": 3.25}}, "structure": {"cell": {"a": 3.189, "c": 13.772}, "sites": [["Nb", "4f", "1/3", "2/3", 0.5864], [{"Ga": 0.5, "Sn": 0.5}, "2c", "1/3", "2/3", 0.25], ["C", "2a", 0, 0, 0]], "relaxed_in": "r²SCAN", "starting_structure": "one between the relaxed Nb2GaC and Nb2SnC, both begun in the structure of Nb2GaC, which is a calculated one from the Materials Project"}, "ground_state": {"method": "r²SCAN", "program": "dft", "energy_above_hull_meV_per_atom": 0}, "notes_on_the_results": {"notes": ["The mixing energy takes the end members on the cell's own k-points, and would be −0.8 meV per atom with them on their usual meshes. In our tests on small cells of metals, the k-points left errors of up to 4 meV per atom in the mixing energy.", "The structure is the supercell's average, in Nb2GaC's symmetry, and the atoms lie up to 0.09 Å from its sites. A learned potential took the relaxation's first steps, and DFT finished it.", "The formation energy is relative to bcc Nb, grey Sn, α-Ga and graphite."]}, "run_times": {"this_property": ["r²SCAN single point, 5 runs (8 atoms): from 4 s (363 k-points, light settings) to 10 s (363 k-points, spin-polarised, light settings) on 4 vCPUs, summing to 35 s.", "r²SCAN relaxation (8 atoms, 432 k-points, 5 steps): 16 s on 4 vCPUs (AMD EPYC 7R43).", "r²SCAN single point with band energies (8 atoms, 441 k-points, bands at 164 k-points): 15 s on 4 vCPUs (Intel Xeon 6975P-C).", "The learned potential PET-MAD, first guess at the structure, which DFT may not use (8 atoms): 12 s on 4 vCPUs (AMD EPYC).", "r²SCAN single point, 5 runs (8 atoms): from 4 s (363 k-points, light settings) to 19 s (900 k-points) on 4 vCPUs (Intel Xeon), summing to 52 s.", "r²SCAN single point, 3 runs: from 37 s (8 atoms, 864 k-points) to 4.1 min (64 atoms, 108 k-points) on 16 vCPUs (Intel Xeon), summing to 5.3 min.", "r²SCAN relaxation (8 atoms, 432 k-points, 4 steps): 15 s on 4 vCPUs (Intel Xeon).", "r²SCAN relaxation, 2 runs (4 steps): 11 s (8 atoms, 900 k-points) and 6.8 min (64 atoms, 60 k-points) on 16 vCPUs (Intel Xeon).", "r²SCAN single point with band energies (8 atoms, 432 k-points, bands at 150 k-points): 18 s on 4 vCPUs (Intel Xeon).", "The learned potential PET-MAD, relaxations of the shaken end members, with the choice of their supercell (64 atoms): 32 s on 4 vCPUs (AMD EPYC).", "icet and the learned potential PET-MAD, search for a special quasirandom structure, and its relaxation to start DFT from (64 atoms): 28 s on 4 vCPUs (AMD EPYC).", "Together these used 3.5 vCPU-hours.", "Its runs, timed or not, include those on its pure end members."]}}